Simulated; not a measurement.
{"formula": "Tl2CdI2F2", "space_group": "I4/mmm", "property": "relaxed structure and formation energy", "method": {"name": "r²SCAN+rVV10", "program": "our DFT code", "known_error": "On layered crystals in our tests, it missed measured formation enthalpies by 0.08 eV per atom and volumes by 1.9% on average. Its competing phases and elements may have used any of our builds. Put on one zero, their energies agreed within 0.13 meV per atom in nine of ten, but about one magnetic run in fifty ended in another state."}, "notes": ["A learned potential took the relaxation's first steps, and DFT finished it. No distortion of lower symmetry was looked for, except any that an order of spins or orbitals brings, so the crystal may be unstable against one.", "The values with spin–orbit coupling rest on a further run, with no atom moved. All the others leave it out. In our tests on six compounds, our DFT code and VASP differed by 0.01 eV per atom on average in the coupling's effect on the formation energy.", "The hull is built from a list of measured and predicted phases of these elements, in the same method. Most of those were relaxed by a learned potential and then loosely by DFT, which in a few left the potential's cell as it was.", "Without spin–orbit coupling, which lowers free atoms of Tl, Pb, Bi and Po, the cohesive energy is too high.", "The formation energy is relative to hcp Tl, hcp Cd, solid I₂ and F₂ molecules.", "Our list of phases has no other structure of this formula, so none was compared.", "Without spin–orbit coupling, the gap in r²SCAN+rVV10 of a halide of Tl or Pb is typically about 10% too narrow.", "With spin–orbit coupling a gap in r²SCAN+rVV10 is usually too narrow, so it needn't be nearer the real one than the gap without."], "values": {"formation_energy_eV_per_atom": -1.453, "energy_above_hull_meV_per_atom": 45, "cohesive_energy_eV_per_atom": 2.98, "band_gap_eV": 1.72, "gap_is_direct": false, "least_direct_gap_eV": 2.44, "density_g_per_cm3": 7.34, "volume_Å3_per_atom": 26.28, "magnetic_order": "none", "formation_energy_with_spin_orbit_eV_per_atom": -1.399, "band_gap_with_spin_orbit_eV": 1.58, "least_direct_gap_with_spin_orbit_eV": 2.25, "dimensions_of_bonding": 2, "is_polar": false, "nearest_neighbours_Å": {"Cd–F": 2.33, "Cd–I": 2.87, "Tl–F": 2.98}, "neighbours": {"Tl": "4 F at 2.98 Å, 5 I (4 at 3.45 and 1 at 3.74 Å) and 1 Tl at 3.70 Å", "Cd": "4 F at 2.33 Å and 2 I at 2.87 Å [CdF₄I₂ octahedron]", "I": "1 Cd at 2.87 Å and 5 Tl (4 at 3.45 and 1 at 3.74 Å)", "F": "2 Cd at 2.33 Å (180° apart) and 4 Tl at 2.98 Å"}, "shortest_distances_of_other_pairs_Å": {"Tl–Cd": 3.78}, "lowest_mixture_of_other_formulas": [{"formula": "TlI", "space_group": "Cmcm", "share_of_atoms": 0.571, "formation_energy_eV_per_atom": -0.724, "structure_is_from": "the Materials Project"}, {"formula": "CdF2", "space_group": "Fm-3m", "share_of_atoms": 0.429, "formation_energy_eV_per_atom": -2.529, "structure_is_from": "the Materials Project"}], "energy_above_that_mixture_meV_per_atom": 45}, "structure": {"cell": {"a": 4.663, "c": 16.921}, "sites": [["Tl", "4e", 0, 0, 0.3907], ["Cd", "2a", 0, 0, 0], ["I", "4e", 0, 0, 0.1698], ["F", "4c", 0, 0.5, 0]], "relaxed_in": "r²SCAN+rVV10", "before_relaxation": {"source": "a calculated one from the Alexandria database", "space_group": "I4/mmm", "cell": {"a": 4.785, "c": 17.718}, "sites": [["Tl", "4e", 0, 0, 0.3908], ["Cd", "2a", 0, 0, 0], ["I", "4e", 0, 0, 0.1634], ["F", "4c", 0, 0.5, 0]]}}, "notes_on_the_results": {"notes": ["Through its 5 I and 4 F, Tl shares faces with 5 Tl and 4 Cd, edges with 4 Tl, and corners with 8 Tl and 1 Cd. Through its 2 I and 4 F, Cd shares faces with 8 Tl, and corners with 2 Tl and 4 Cd (Cd–F–Cd 180°).", "The strongest bonds, judged by their lengths, form layers, and the shortest contact between those is Tl–I at 3.74 Å.", "No moments survive from a start with parallel spins.", "The band gap is indirect, from a point near k = (0.39, 0, 1) to the zone-boundary point k = (0, 0, 1). The least direct gap lies at a point near k = (0.13, 0.13, 1). Here k is in the reciprocal axes of the conventional cell."]}, "run_times": {"relaxation_and_ground_state": ["The learned potential PET-MAD, first guess at the structure, which DFT may not use (7 atoms): 11 s on 4 vCPUs (AMD EPYC).", "Our DFT code, r²SCAN+rVV10 single point, 2 runs (7 atoms): 3 s (36 k-points) and 8 s (75 k-points, spin-polarised) on 4 vCPUs (AMD EPYC).", "Our DFT code, r²SCAN+rVV10 relaxation (7 atoms, 75 k-points, 7 steps): 10 s on 4 vCPUs (AMD EPYC).", "Our DFT code, r²SCAN+rVV10 relaxation (7 atoms, 243 k-points, 2 steps): 6 s on 16 vCPUs (Intel Xeon).", "Our DFT code, r²SCAN+rVV10 single point with band energies, 2 runs (7 atoms, 75 k-points): 4 s (bands at 17 k-points) and 8 s (bands at 56 k-points) on 4 vCPUs (AMD EPYC).", "Our DFT code, r²SCAN+rVV10+SOC single point with band energies (7 atoms, 36 k-points, bands at 11 k-points): 9 s on 4 vCPUs (AMD EPYC).", "Our DFT code, r²SCAN+rVV10+SOC single point with band energies (7 atoms, 36 k-points, with a search for the band edges over many further k-points): 4 s on 16 vCPUs (AMD EPYC).", "Together these used 6.2 vCPU-minutes."]}}